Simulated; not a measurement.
{"formula": "CaBiO3", "space_group": "P2_1/c", "property": "point defect", "of": {"defect": "Bi vacancy", "site": ["Bi", "2a", 0, 0, 0]}, "method": {"name": "HSE06 supercell at one k-point, with the atoms held where r²SCAN left them after a search in PBEsol, and corrected for its size", "program": "VASP 6.6.1, with our DFT code for the band gap and the permittivities, and pydefect 0.10.1 for the correction"}, "notes": ["The remaining notes are on the crystal's structure and ground state.", "With spin–orbit coupling a gap in r²SCAN is usually too narrow, so it needn't be nearer the real one than the gap without."], "caution": "Some of these results are doubtful; see the notes after them.", "values": {"host_band_gap_eV": 1.58, "stable_charges": null, "transition_levels": [{"charges": "+3/+1", "above_valence_band_eV": null, "below_conduction_band_eV": null}, {"charges": "+1/-1", "above_valence_band_eV": null, "below_conduction_band_eV": null}]}, "structure": {"cell": {"a": 5.744, "b": 6.014, "c": 10.081, "beta": 124.41}, "sites": [["Ca", "4e", 0.228, 0.0566, 0.7445], ["Bi", "2a", 0, 0, 0], ["Bi", "2d", 0.5, 0, 0.5], ["O", "4e", 0.1395, 0.1807, 0.4393], ["O", "4e", 0.2458, 0.7087, 0.4213], ["O", "4e", 0.3971, 0.0692, 0.265]], "relaxed_in": "r²SCAN", "starting_structure": "a calculated one from the Open Quantum Materials Database"}, "ground_state": {"method": "r²SCAN", "program": "our DFT code", "energy_above_hull_meV_per_atom": 20, "magnetic_order": "none"}, "notes_on_the_results": {"notes": ["The perfect crystal gains by a distortion that a defect or a carrier set off in another calculation, so it is probably unstable at 0 K, and these numbers are for the undistorted form.", "Charges from +3 to −1 were calculated, in a supercell of 80 atoms whose images lie 11.5 Å apart. There, at one mean-value k-point, away from Γ, VASP relaxed 14 defect structures with PBEsol, and then, with r²SCAN, the best at each charge that the defect held. A relaxation stops, often at its first step in the second functional, once it is predicted to gain under 4 meV more in the first or 8 meV in the second, and that gain is counted. One that runs out of steps may have up to 50 meV left. The size correction (after Kumagai and Oba) uses a static permittivity taken as 26 to over 200 by axis. In our DFT code's perturbation theory with r²SCAN a polar vibration is imaginary, at 43i cm⁻¹, so the crystal has no static permittivity of its own, and that vibration is taken as real and very soft. Of two sites it is on the one that is lowest at a charge of +1, by 0.47 eV in PBEsol. Its other charges were started only there, and on another site its levels may differ.", "VASP then ran HSE06 on three of the defect's structures and on the perfect cell, with the atoms held. Those are the states that were stable in r²SCAN or might become so, and the hybrid hasn't tested any other charge. The valence-band top is the perfect cell's highest level, moved by r²SCAN's step from its k-point to the true top, and the gap of 1.6 eV is HSE06's by our DFT code. These values leave out spin–orbit coupling, which narrows the ground state's gap by 0.10 eV.", "As the Fermi level rises through the gap, the defect's charge seems to go from +3 to +1, then −1. (+3/+1) isn't settled: at a charge of +2, its electron might trap itself in so polar a crystal, and no distortion that would trap it was calculated. Whatever that state's energy, the charges +3 and +1 cross 0.51 eV above the valence-band top and 1.08 eV below the conduction-band bottom. The charge of +1 may not be stable at all, since the state at a charge of +2 may lie lower. (+1/−1) isn't settled: at a charge of 0, not every starting structure settled in the search for a distortion that traps its hole. Whatever that state's energy, the charges +1 and −1 cross 0.64 eV above the valence-band top and 0.94 eV below the conduction-band bottom, so the acceptor level is at least that deep. The charge of +1 may not be stable at all, since the state at a charge of 0 may lie lower.", "Counting from the valence-band top, the study from r²SCAN's energies, in the same gap, has (+3/+1) unsettled at 0.58 eV; (+1/−1) unsettled at 0.70 eV.", "At a charge of +1, its 6 nearest O (at first 2.29 to 2.37 Å away) move about 0.05 Å outwards. At a charge of −1, its 6 nearest O (at first 2.29 to 2.37 Å away) move about 0.1 Å outwards. At a charge of +3, its 6 nearest O (at first 2.29 to 2.37 Å away) move about 0.05 Å outwards.", "At a charge of −1 at least one starting structure didn't settle, or rearranged the whole cell, and is left out. Not every starting structure settled in the search for a distortion that traps a hole at a charge of −1, so a lower state at a charge of 0 may have been missed.", "The remaining notes are on the crystal's structure and ground state.", "The crystal's relaxation began in space group P2_1 with 20 atoms in the primitive cell, and ended within 0.03 Å of the higher symmetry of space group P2_1/c.", "The crystal lies 20 meV per atom above another structure of this formula, one from OQMD in space group R3.", "At its size, the gap in r²SCAN is typically 20 to 40% too narrow, by our tests, and can be under half the real one."], "on_the_method": {"known_error": "This sort of defect wasn't checked systematically, but donors' levels deeper than 0.1 eV were 0.3 eV from measured ones on average, and anion vacancies' 0.5 eV."}}, "run_times": {"this_property": ["Our DFT code, r²SCAN single point (20 atoms, 36 k-points): 17 s on 4 vCPUs (AMD EPYC).", "Our DFT code, r²SCAN single point (20 atoms, 140 k-points): 17 s on 16 vCPUs (AMD EPYC).", "Our DFT code, HSE06 single point with band energies (20 atoms, 60 k-points, bands at 6 k-points): 6.3 min on 16 vCPUs (AMD EPYC).", "Our DFT code, r²SCAN single point with band energies (20 atoms, 64 k-points, bands at 4 k-points): 22 s on 4 vCPUs (AMD EPYC).", "Our DFT code, r²SCAN DFPT Γ-point phonons, permittivity and Born charges with their ground state (20 atoms, 60 k-points, further k-points of its own for the field's response): 2.1 min on 16 vCPUs (AMD EPYC).", "pydefect, finite-size charge corrections, 18 runs: 2 to 4 s each on 4 vCPUs, summing to 55 s.", "Its runs, timed or not, include those on the perfect crystal, and the semilocal search for the defect's structures."]}}